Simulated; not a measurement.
{"material": "β-Al₀.₇₅In₀.₂₅GaO₃/β-Al₀.₂₅Ga₁.₇₅O₃ on β-Ga₂O₃(010)", "family": "junctions of β-Ga₂O₃'s alloys", "design": {"substrate": "beta-Ga2O3", "face": "010", "first": "beta-Al0.75In0.25GaO3", "second": "beta-Al0.25Ga1.75O3"}, "junction": "β-Al₀.₇₅In₀.₂₅GaO₃/β-Al₀.₂₅Ga₁.₇₅O₃ on β-Ga₂O₃(010)", "structure": "β-gallia", "substrate": "β-Ga₂O₃", "face": "(010)", "method": {"program": "dft", "version": "0.2.0 for most permittivities and relaxations of superlattices", "settings": "PAW at 520 eV. Each layer is relaxed in r²SCAN as a strained bulk crystal. Its band edges are those of a dielectric-dependent hybrid, which is PBE0 with its share of exact exchange set once to the inverse of the layer's electronic permittivity in r²SCAN. r²SCAN adds the shifts from a finer k-mesh and from spin–orbit coupling. The potentials at the atoms of an r²SCAN superlattice line up the two layers, whose middles are held while the interfaces relax, and the barriers are the mean of its two interfaces'."}, "check_against_measurements": {"summary": "The barrier for electrons was compared with 10 measured junctions of β-(Al,Ga)₂O₃ on β-Ga₂O₃ (Bhuiyan et al., 2020, 2021 and 2023; Wakabayashi et al., 2018), each a valence offset from photoemission plus measured gaps, with up to 52% Al, which was rounded to eighths. Its mean error was 0.07 eV in a value and 0.12 eV in a change between two junctions, but nine of the ten come from one laboratory and are uncertain by 0.15 to 0.2 eV, and four are on (100), which isn't offered here since its calculated value depends by up to 0.2 eV on where the alloy's cell is cut. The barrier for holes, on which the type of alignment rests, failed its check, and the face's effect, alloys with In or more Al, other substrates and the gaps are unchecked.", "properties": {"barrier for electrons": {"bar": "met", "least_change_taken_as_resolved": "0.2 eV"}}, "failed": {"barrier for holes": "an error in a change of 0.133 eV, against a bar of 0.06 and 0.125 for predicting no change"}}, "warnings": "An alloy is one small ordered cell, the interfaces are undoped, and the atoms don't vibrate. Whether a layer could be grown, or would relax its strain, separate or take another structure, is untested.", "definitions": "The barrier for electrons is the second layer's conduction edge less the first's, and that for holes is the first's valence edge less the second's. Of the four methods, the last is the result, and the only one that the check against measurements speaks of. The substrate only sets the lattice in the plane. Strain is positive under tension, against a lattice that in an alloy is interpolated linearly between calculated ones.", "barriers_from_the_first_layer_into_the_second_eV": {"r²SCAN": {"electrons": -0.243, "holes": 0.056}, "HSE06": {"electrons": -0.203, "holes": 0.049}, "dielectric-dependent hybrid": {"electrons": -0.255, "holes": -0.046}, "that hybrid with spin–orbit coupling": {"electrons": -0.256, "holes": -0.046}}, "calculated_alignment": "between straddling and staggered, as one barrier is under 0.1 eV", "layers": [{"material": "β-Al₀.₇₅In₀.₂₅GaO₃", "is_an_ordered_model_of_an_alloy": true, "strains_along_the_cell_vectors_in_the_plane_percent": [0.33, -0.11], "principal_strains_in_the_plane_percent": [-0.4, 0.45], "strain_along_the_growth_percent": -0.47, "mean_bonds_A": {"In–O": 2.131, "Al–O": 1.947, "Ga–O in tetrahedra": 1.845}, "electronic_permittivity_r2scan": 3.49, "share_of_exact_exchange": 0.286, "orbitals_of_the_edges_r2scan": {"valence": {"O 2p": 0.982, "Ga 3d": 0.01}, "conduction": {"O 2s": 0.293, "O 2p": 0.073, "In 5s": 0.152, "Al 3s": 0.122, "Ga 4s": 0.344, "Ga 4p": 0.009}}, "gap_eV": {"r²SCAN": 3.34, "HSE06": 4.446, "dielectric-dependent hybrid": 5.54, "that hybrid with spin–orbit coupling": 5.541}, "structure_before_relaxing_A": {"symbols": ["O", "O", "O", "O", "O", "O", "O", "O", "O", "O", "O", "O", "In", "Al", "Al", "Al", "Ga", "Ga", "Ga", "Ga"], "cell": [[5.809, 0.0, 0.0], [-2.925066, 11.899769, 0.0], [0.0, 0.0, 3.036584]], "positions": [[0.156354, 1.963462, 0.0], [2.764431, 2.05866, 0.0], [0.04208, 5.902285, 0.0], [2.841854, 5.997484, 0.0], [0.119503, 9.841109, 0.0], [2.72758, 9.936307, 0.0], [4.304387, 0.047599, 1.518292], [1.582036, 3.891225, 1.518292], [4.190113, 3.986423, 1.518292], [-1.306179, 7.913346, 1.518292], [1.301898, 8.008545, 1.518292], [-1.420453, 11.85217, 1.518292], [2.990452, 4.045922, 0.0], [-0.106518, 7.853848, 0.0], [1.356015, 1.903963, 1.518292], [1.527919, 9.995806, 1.518292], [4.354899, 1.070979, 0.0], [-1.470965, 10.82879, 0.0], [-0.008432, 4.878905, 1.518292], [2.892366, 7.020864, 1.518292]]}, "structure_after_relaxing_A": {"symbols": ["O", "O", "O", "O", "O", "O", "O", "O", "O", "O", "O", "O", "In", "Al", "Al", "Al", "Ga", "Ga", "Ga", "Ga"], "cell": [[5.809, 0.0, 0.0], [-2.925066, 11.899769, 0.0], [0.0, 0.0, 3.022739]], "positions": [[0.15985, 1.788533, 0.0], [2.67447, 1.894332, 0.0], [0.103557, 6.046515, 0.0], [2.884004, 6.193272, 0.0], [0.131325, 9.831869, 0.0], [2.664184, 9.924604, 0.0], [4.281966, -0.064807, 1.511369], [1.447358, 3.770588, 1.511369], [4.373419, 3.959601, 1.511369], [-1.195848, 7.972576, 1.511369], [1.287106, 8.108012, 1.511369], [-1.465964, 11.813845, 1.511369], [2.966669, 4.07, 0.0], [-0.04586, 7.923644, 0.0], [1.293832, 1.773036, 1.511369], [1.485024, 10.006735, 1.511369], [4.314647, 0.98351, 0.0], [-1.50261, 10.774258, 0.0], [0.042886, 4.99252, 1.511369], [2.939327, 7.235049, 1.511369]]}}, {"material": "β-Al₀.₂₅Ga₁.₇₅O₃", "is_an_ordered_model_of_an_alloy": true, "strains_along_the_cell_vectors_in_the_plane_percent": [0.41, 0.46], "principal_strains_in_the_plane_percent": [0.41, 0.48], "strain_along_the_growth_percent": -0.43, "mean_bonds_A": {"Al–O": 1.945, "Ga–O": 1.997, "Ga–O in tetrahedra": 1.846}, "electronic_permittivity_r2scan": 3.67, "share_of_exact_exchange": 0.272, "orbitals_of_the_edges_r2scan": {"valence": {"O 2p": 0.985, "Ga 4p": 0.006, "Ga 3d": 0.006}, "conduction": {"O 2s": 0.312, "O 2p": 0.026, "Al 3s": 0.039, "Ga 4s": 0.607, "Ga 4p": 0.015}}, "gap_eV": {"r²SCAN": 3.154, "HSE06": 4.292, "dielectric-dependent hybrid": 5.239, "that hybrid with spin–orbit coupling": 5.24}, "structure_before_relaxing_A": {"symbols": ["O", "O", "O", "O", "O", "O", "O", "O", "O", "O", "O", "O", "Al", "Ga", "Ga", "Ga", "Ga", "Ga", "Ga", "Ga"], "cell": [[5.809, 0.0, 0.0], [-2.925066, 11.899769, 0.0], [0.0, 0.0, 3.014985]], "positions": [[0.156354, 1.963462, 0.0], [2.764431, 2.05866, 0.0], [0.04208, 5.902285, 0.0], [2.841854, 5.997484, 0.0], [0.119503, 9.841109, 0.0], [2.72758, 9.936307, 0.0], [4.304387, 0.047599, 1.507493], [1.582036, 3.891225, 1.507493], [4.190113, 3.986423, 1.507493], [-1.306179, 7.913346, 1.507493], [1.301898, 8.008545, 1.507493], [-1.420453, 11.85217, 1.507493], [2.990452, 4.045922, 0.0], [-0.106518, 7.853848, 0.0], [1.356015, 1.903963, 1.507493], [1.527919, 9.995806, 1.507493], [4.354899, 1.070979, 0.0], [-1.470965, 10.82879, 0.0], [-0.008432, 4.878905, 1.507493], [2.892366, 7.020864, 1.507493]]}, "structure_after_relaxing_A": {"symbols": ["O", "O", "O", "O", "O", "O", "O", "O", "O", "O", "O", "O", "Al", "Ga", "Ga", "Ga", "Ga", "Ga", "Ga", "Ga"], "cell": [[5.809, 0.0, 0.0], [-2.925066, 11.899769, 0.0], [0.0, 0.0, 3.009877]], "positions": [[0.160487, 1.993425, 0.0], [2.79136, 2.129432, 0.0], [0.03143, 5.880489, 0.0], [2.842587, 5.92308, 0.0], [0.115785, 9.829417, 0.0], [2.735962, 9.956781, 0.0], [4.311138, 0.058715, 1.504938], [1.615019, 3.909708, 1.504938], [4.132336, 4.01775, 1.504938], [-1.324289, 7.877501, 1.504938], [1.308981, 7.993755, 1.504938], [-1.411767, 11.883042, 1.504938], [2.973799, 4.062206, 0.0], [-0.103024, 7.811971, 0.0], [1.385064, 1.917858, 1.504938], [1.520453, 10.008525, 1.504938], [4.359147, 1.108296, 0.0], [-1.46156, 10.830242, 0.0], [-0.025392, 4.829126, 1.504938], [2.881826, 6.976373, 1.504938]]}}], "superlattice": {"thicknesses_A": {"β-Al₀.₂₅Ga₁.₇₅O₃": 10.5, "β-Al₀.₇₅In₀.₂₅GaO₃": 10.6}, "atoms_held": [2, 5, 9, 12, 16, 19, 22, 25, 29, 32, 36, 39, 44, 47, 50, 53, 58, 61, 64, 67, 71, 74, 78, 81, 85, 88, 93, 96, 100, 103, 107, 110, 113, 116, 121, 124, 127, 130, 135, 138], "structure_before_relaxing_A": {"symbols": ["O", "O", "O", "O", "O", "O", "O", "O", "O", "O", "O", "O", "O", "O", "O", "O", "O", "O", "O", "O", "O", "O", "O", "O", "O", "O", "O", "O", "O", "O", "O", "O", "O", "O", "O", "O", "O", "O", "O", "O", "O", "O", "Al", "Al", "Al", "Al", "Ga", "Ga", "Ga", "Ga", "Ga", "Ga", "Ga", "Ga", "Ga", "Ga", "Ga", "Ga", "Ga", "Ga", "Ga", "Ga", "Ga", "Ga", "Ga", "Ga", "Ga", "Ga", "Ga", "Ga", "O", "O", "O", "O", "O", "O", "O", "O", "O", "O", "O", "O", "O", "O", "O", "O", "O", "O", "O", "O", "O", "O", "O", "O", "O", "O", "O", "O", "O", "O", "O", "O", "O", "O", "O", "O", "O", "O", "O", "O", "O", "O", "In", "In", "In", "Al", "Al", "Al", "Al", "Al", "Al", "Al", "Al", "Al", "Al", "Al", "Ga", "Ga", "Ga", "Ga", "Ga", "Ga", "Ga", "Ga", "Ga", "Ga", "Ga", "Ga", "Ga", "Ga"], "cell": [[5.809, 0.0, 0.0], [-2.925066, 11.899769, 0.0], [0.0, 0.0, 21.114156]], "positions": [[0.160487, 1.993425, 0.0], [0.160487, 1.993425, 3.009877], [0.160487, 1.993425, 6.019754], [0.160487, 1.993425, 9.029631], [2.79136, 2.129432, 3.009877], [2.79136, 2.129432, 6.019754], [2.79136, 2.129432, 9.029631], [0.03143, 5.880489, 0.0], [0.03143, 5.880489, 3.009877], [0.03143, 5.880489, 6.019754], [0.03143, 5.880489, 9.029631], [2.842587, 5.92308, 3.009877], [2.842587, 5.92308, 6.019754], [2.842587, 5.92308, 9.029631], [0.115785, 9.829417, 0.0], [0.115785, 9.829417, 3.009877], [0.115785, 9.829417, 6.019754], [0.115785, 9.829417, 9.029631], [2.735962, 9.956781, 3.009877], [2.735962, 9.956781, 6.019754], [2.735962, 9.956781, 9.029631], [4.311138, 0.058715, 1.504938], [4.311138, 0.058715, 4.514815], [4.311138, 0.058715, 7.524692], [1.615019, 3.909708, 1.504938], [1.615019, 3.909708, 4.514815], [1.615019, 3.909708, 7.524692], [1.615019, 3.909708, 10.534569], [4.132336, 4.01775, 1.504938], [4.132336, 4.01775, 4.514815], [4.132336, 4.01775, 7.524692], [-1.324289, 7.877501, 1.504938], [-1.324289, 7.877501, 4.514815], [-1.324289, 7.877501, 7.524692], [-1.324289, 7.877501, 10.534569], [1.308981, 7.993755, 1.504938], [1.308981, 7.993755, 4.514815], [1.308981, 7.993755, 7.524692], [-1.411767, 11.883042, 1.504938], [-1.411767, 11.883042, 4.514815], [-1.411767, 11.883042, 7.524692], [-1.411767, 11.883042, 10.534569], [2.973799, 4.062206, 0.0], [2.973799, 4.062206, 3.009877], [2.973799, 4.062206, 6.019754], [2.973799, 4.062206, 9.029631], [-0.103024, 7.811971, 3.009877], [-0.103024, 7.811971, 6.019754], [-0.103024, 7.811971, 9.029631], [1.385064, 1.917858, 1.504938], [1.385064, 1.917858, 4.514815], [1.385064, 1.917858, 7.524692], [1.520453, 10.008525, 1.504938], [1.520453, 10.008525, 4.514815], [1.520453, 10.008525, 7.524692], [1.520453, 10.008525, 10.534569], [4.359147, 1.108296, 0.0], [4.359147, 1.108296, 3.009877], [4.359147, 1.108296, 6.019754], [4.359147, 1.108296, 9.029631], [-1.46156, 10.830242, 3.009877], [-1.46156, 10.830242, 6.019754], [-1.46156, 10.830242, 9.029631], [-0.025392, 4.829126, 1.504938], [-0.025392, 4.829126, 4.514815], [-0.025392, 4.829126, 7.524692], [2.881826, 6.976373, 1.504938], [2.881826, 6.976373, 4.514815], [2.881826, 6.976373, 7.524692], [2.881826, 6.976373, 10.534569], [0.15985, 1.788533, 12.045939], [0.15985, 1.788533, 15.068678], [0.15985, 1.788533, 18.091417], [2.67447, 1.894332, 12.045939], [2.67447, 1.894332, 15.068678], [2.67447, 1.894332, 18.091417], [2.67447, 1.894332, 0.0], [0.103557, 6.046515, 12.045939], [0.103557, 6.046515, 15.068678], [0.103557, 6.046515, 18.091417], [2.884004, 6.193272, 12.045939], [2.884004, 6.193272, 15.068678], [2.884004, 6.193272, 18.091417], [2.884004, 6.193272, 0.0], [0.131325, 9.831869, 12.045939], [0.131325, 9.831869, 15.068678], [0.131325, 9.831869, 18.091417], [2.664184, 9.924604, 12.045939], [2.664184, 9.924604, 15.068678], [2.664184, 9.924604, 18.091417], [2.664184, 9.924604, 0.0], [1.3569, 11.834962, 10.534569], [1.3569, 11.834962, 13.557308], [1.3569, 11.834962, 16.580047], [1.3569, 11.834962, 19.602786], [1.447358, 3.770588, 13.557308], [1.447358, 3.770588, 16.580047], [1.447358, 3.770588, 19.602786], [4.373419, 3.959601, 10.534569], [4.373419, 3.959601, 13.557308], [4.373419, 3.959601, 16.580047], [4.373419, 3.959601, 19.602786], [-1.195848, 7.972576, 13.557308], [-1.195848, 7.972576, 16.580047], [-1.195848, 7.972576, 19.602786], [1.287106, 8.108012, 10.534569], [1.287106, 8.108012, 13.557308], [1.287106, 8.108012, 16.580047], [1.287106, 8.108012, 19.602786], [-1.465964, 11.813845, 13.557308], [-1.465964, 11.813845, 16.580047], [-1.465964, 11.813845, 19.602786], [2.966669, 4.07, 12.045939], [2.966669, 4.07, 15.068678], [2.966669, 4.07, 18.091417], [-0.04586, 7.923644, 12.045939], [-0.04586, 7.923644, 15.068678], [-0.04586, 7.923644, 18.091417], [-0.04586, 7.923644, 0.0], [1.293832, 1.773036, 10.534569], [1.293832, 1.773036, 13.557308], [1.293832, 1.773036, 16.580047], [1.293832, 1.773036, 19.602786], [1.485024, 10.006735, 13.557308], [1.485024, 10.006735, 16.580047], [1.485024, 10.006735, 19.602786], [4.314647, 0.98351, 12.045939], [4.314647, 0.98351, 15.068678], [4.314647, 0.98351, 18.091417], [-1.50261, 10.774258, 12.045939], [-1.50261, 10.774258, 15.068678], [-1.50261, 10.774258, 18.091417], [-1.50261, 10.774258, 0.0], [0.042886, 4.99252, 10.534569], [0.042886, 4.99252, 13.557308], [0.042886, 4.99252, 16.580047], [0.042886, 4.99252, 19.602786], [2.939327, 7.235049, 13.557308], [2.939327, 7.235049, 16.580047], [2.939327, 7.235049, 19.602786]]}, "structure_after_relaxing_A": {"symbols": ["O", "O", "O", "O", "O", "O", "O", "O", "O", "O", "O", "O", "O", "O", "O", "O", "O", "O", "O", "O", "O", "O", "O", "O", "O", "O", "O", "O", "O", "O", "O", "O", "O", "O", "O", "O", "O", "O", "O", "O", "O", "O", "Al", "Al", "Al", "Al", "Ga", "Ga", "Ga", "Ga", "Ga", "Ga", "Ga", "Ga", "Ga", "Ga", "Ga", "Ga", "Ga", "Ga", "Ga", "Ga", "Ga", "Ga", "Ga", "Ga", "Ga", "Ga", "Ga", "Ga", "O", "O", "O", "O", "O", "O", "O", "O", "O", "O", "O", "O", "O", "O", "O", "O", "O", "O", "O", "O", "O", "O", "O", "O", "O", "O", "O", "O", "O", "O", "O", "O", "O", "O", "O", "O", "O", "O", "O", "O", "O", "O", "In", "In", "In", "Al", "Al", "Al", "Al", "Al", "Al", "Al", "Al", "Al", "Al", "Al", "Ga", "Ga", "Ga", "Ga", "Ga", "Ga", "Ga", "Ga", "Ga", "Ga", "Ga", "Ga", "Ga", "Ga"], "cell": [[5.809, 0.0, 0.0], [-2.925066, 11.899769, 0.0], [0.0, 0.0, 21.114156]], "positions": [[0.178272, 1.876896, -0.067984], [0.164392, 1.97209, 2.991653], [0.160487, 1.993425, 6.019754], [0.193373, 1.894045, 9.085115], [2.787557, 2.127311, 2.994091], [2.79136, 2.129432, 6.019754], [2.766784, 2.090673, 9.065993], [0.060329, 5.996884, 0.023946], [0.032683, 5.893938, 3.013455], [0.03143, 5.880489, 6.019754], [0.060743, 5.940252, 8.997935], [2.84171, 5.939991, 2.993084], [2.842587, 5.92308, 6.019754], [2.845499, 5.95035, 9.058417], [0.108763, 9.795308, -0.052789], [0.112807, 9.821052, 3.000846], [0.115785, 9.829417, 6.019754], [0.115289, 9.83923, 9.026601], [2.730415, 9.945916, 2.993182], [2.735962, 9.956781, 6.019754], [2.739131, 9.928466, 9.048851], [4.301007, 0.042981, 1.493607], [4.311138, 0.058715, 4.514815], [4.316959, 0.059599, 7.526468], [1.599187, 3.906383, 1.494533], [1.615019, 3.909708, 4.514815], [1.608785, 3.9042, 7.523091], [1.531967, 3.816482, 10.404087], [4.133574, 4.037312, 1.531731], [4.132336, 4.01775, 4.514815], [4.132055, 4.018377, 7.495097], [-1.297374, 7.884005, 1.432489], [-1.324289, 7.877501, 4.514815], [-1.330917, 7.886102, 7.526315], [-1.265708, 7.923743, 10.595344], [1.297202, 8.004069, 1.442539], [1.308981, 7.993755, 4.514815], [1.31008, 8.005022, 7.52371], [-1.417307, 11.84455, 1.485571], [-1.411767, 11.883042, 4.514815], [-1.410509, 11.869464, 7.525777], [-1.436721, 11.869658, 10.547694], [2.958892, 4.05204, 0.061791], [2.971327, 4.064119, 3.018453], [2.973799, 4.062206, 6.019754], [2.95804, 4.046524, 8.963792], [-0.113512, 7.824342, 2.988181], [-0.103024, 7.811971, 6.019754], [-0.106401, 7.855967, 9.035129], [1.366894, 1.884114, 1.466553], [1.385064, 1.917858, 4.514815], [1.372787, 1.893884, 7.546971], [1.523257, 10.004566, 1.469472], [1.520453, 10.008525, 4.514815], [1.524039, 10.013352, 7.530674], [1.522109, 10.010043, 10.566986], [4.340065, 1.064404, -0.037263], [4.353193, 1.098604, 2.997266], [4.359147, 1.108296, 6.019754], [4.351175, 1.097703, 9.045473], [-1.465949, 10.824287, 3.007183], [-1.46156, 10.830242, 6.019754], [-1.469902, 10.830488, 9.040452], [-0.028899, 4.873826, 1.488781], [-0.025392, 4.829126, 4.514815], [-0.030422, 4.842759, 7.526962], [2.890661, 6.996891, 1.481566], [2.881826, 6.976373, 4.514815], [2.876449, 6.981361, 7.527237], [2.90846, 7.091836, 10.51939], [0.179005, 1.858066, 12.046711], [0.15985, 1.788533, 15.068678], [0.162288, 1.834211, 18.095913], [2.691435, 1.918054, 12.048447], [2.67447, 1.894332, 15.068678], [2.686448, 1.912259, 18.087791], [2.766501, 2.086742, -0.0486], [0.061686, 5.974977, 12.013889], [0.103557, 6.046515, 15.068678], [0.068071, 5.990601, 18.127155], [2.855795, 6.15394, 12.084653], [2.884004, 6.193272, 15.068678], [2.862652, 6.169365, 18.065565], [2.836575, 5.949597, -0.037332], [0.115042, 9.814959, 12.088885], [0.131325, 9.831869, 15.068678], [0.122242, 9.815932, 18.109423], [2.703316, 9.942126, 12.122248], [2.664184, 9.924604, 15.068678], [2.660556, 9.947481, 18.083392], [2.695063, 9.947403, -0.0862], [1.370041, 11.918291, 10.53148], [1.359747, 11.84609, 13.552305], [1.3569, 11.834962, 16.580047], [1.353316, 11.851662, 19.606966], [1.466202, 3.773307, 13.540955], [1.447358, 3.770588, 16.580047], [1.523497, 3.819035, 19.728499], [4.24371, 3.992569, 10.311029], [4.36945, 3.942203, 13.533026], [4.373419, 3.959601, 16.580047], [4.243399, 4.009488, 19.821808], [-1.19241, 7.944963, 13.566438], [-1.195848, 7.972576, 16.580047], [-1.230638, 7.90087, 19.60233], [1.289679, 8.02939, 10.585299], [1.282478, 8.096125, 13.562419], [1.287106, 8.108012, 16.580047], [1.289384, 8.06159, 19.600134], [-1.457172, 11.841988, 13.569625], [-1.465964, 11.813845, 16.580047], [-1.435101, 11.867888, 19.596222], [2.994117, 4.070398, 11.983045], [2.966669, 4.07, 15.068678], [2.991567, 4.072024, 18.145749], [-0.059717, 7.87804, 12.058408], [-0.04586, 7.923644, 15.068678], [-0.061077, 7.88583, 18.106164], [-0.073939, 7.861118, -0.018516], [1.354924, 1.843895, 10.557704], [1.308195, 1.801854, 13.571845], [1.293832, 1.773036, 16.580047], [1.345093, 1.839555, 19.583657], [1.480865, 10.005541, 13.573092], [1.485024, 10.006735, 16.580047], [1.48001, 9.992904, 19.579252], [4.34538, 1.022885, 12.063618], [4.314647, 0.98351, 15.068678], [4.329827, 0.986453, 18.089891], [-1.477471, 10.808786, 12.058104], [-1.50261, 10.774258, 15.068678], [-1.499797, 10.786479, 18.102471], [-1.480773, 10.796065, -0.028426], [0.01161, 4.899244, 10.49906], [0.046288, 4.974756, 13.560697], [0.042886, 4.99252, 16.580047], [0.012319, 4.923594, 19.652586], [2.93604, 7.231091, 13.561447], [2.939327, 7.235049, 16.580047], [2.915481, 7.1146, 19.632933]]}}, "run_times": ["r²SCAN relaxation of a strained layer in the DFT code, 2 runs (20 atoms): 59 to 64 s each on 16 vCPUs (AMD EPYC).", "r²SCAN bands and permittivity of a strained layer in the DFT code, 2 runs (20 atoms): 416 to 622 s each on 16 vCPUs (AMD EPYC, Intel Xeon).", "r²SCAN, HSE06, dielectric-dependent hybrid and spin–orbit levels of a strained layer in the DFT code, 2 runs (20 atoms): 78 to 196 s each on 16 vCPUs (AMD EPYC, Intel Xeon).", "r²SCAN relaxation of the superlattice (140 atoms): 130 s on 16 vCPUs (AMD EPYC)."]}